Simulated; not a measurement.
{"material": "amorphous TeO₂", "defect": "interstitial Ag", "method": "These results are calculated by density functional theory, in the hybrid HSE06 unless a key names another functional. The film is modelled by 6 periodic cells, with no surface, which were chosen from 8 for a low energy and a wide gap. First the learned potential PET-MAD-S 1.6 quenched them from the melt at about 50 K/ps, with springs to keep hot anions from pairing. r²SCAN then aged each by keeping whichever of over 100 local disturbances lowered it, and r²SCAN+rVV10 relaxed it to zero stress. Plain r²SCAN then relaxed its atoms once more. Each site is a random hollow of a cell. The film only relaxes about the defect, and isn't melted or annealed with it, so an impurity that was there during growth may be bonded otherwise. The search can move the defect by a bond or more, and to another place at each charge. Our plane-wave PAW DFT code relaxed each charge at fixed volume and spin, first in r²SCAN (500 eV) from distorted starts and from the neighbouring charges' structures, and then in HSE06 (450 eV) from the best of those, at Γ. Spin–orbit coupling and zero-point motion are left out. Charged cells have Kumagai and Oba's correction, and vertical levels that of Gake et al., both in our own code, with the film's dielectric constants from perturbation theory in r²SCAN, at Γ in one to three of its cells.", "known_error": "In our tests, mostly on vacancies, H and main-group guests in oxides and nitrides, a site's thermodynamic level in HSE06 moved by 0.05 eV in VASP at the same structures (root mean square), by 0.2 in a cell four times as large, and by 0.2 with 60% more starts, which moved a mean of six sites by 0.1. Most hardly moved, and a few by 1 eV or more. Those starts moved HSE06's vertical levels by 0.4 eV, and formation energies in both HSE06 and r²SCAN by 0.2, apart from two sites in Si₃N₄. Where we compared them, HSE06's gaps of such cells lay from about 1.5 eV under measured ones (SiO₂ and AlN) to about 1 over (Nb₂O₅), so whether a level near an edge is in a real film's gap isn't settled.", "check_against_measurements": "In HSE06, eleven vertical levels in amorphous oxides were 0.9 eV from measured absorption, photoemission and detrapping energies (root mean square), which misses our bar of 0.6, though an absorption also has the attraction that these leave out. The error in a change was 1.2 eV, against 2.1 for predicting none. HSE06's thermodynamic levels in two silicate glasses failed against redox potentials in melts: under 80% of pairs were in order, and changes were worse than predicting none. A melt compensates each charge and these cells don't, and the errors follow the defect's charge, by about 1 eV for each unit.", "definitions": "A level is the Fermi level at which two relaxed charges are equal in energy, whatever barrier lies between them. A vertical level keeps the atoms of its first charge, and has no attraction between electron and hole. Each method's edges are its own highest filled and lowest empty levels of the same cell with nothing added. They can be tail states, and they and the film's own traps can lie on the miscoordinated atoms that a fast quench leaves. U is the level at which a charge gains an electron less that at which it loses one. It is given only at sites where every carrier is on or beside the defect, and the spin on the Ag changes in both steps with no bond between anions made or broken, so its mean needn't be the difference of the mean levels. A carrier counts as spread if under about half of it lies in a sphere of 15 atoms' volume. So small a cell can't hold a shallow, hydrogen-like state. A state with no unpaired electron is spin-restricted. Each method has its own state of each charge, which is the lowest that it found, except that one with a spread carrier has to be 0.7 eV lower to count, and one with a carrier trapped elsewhere 0.5 eV. Charges that weren't tried can be lower, as the film itself can trap further carriers. A bond is any contact within 0.45 Å of the covalent radii's sum that no third atom bridges at over 80°. Formation energies have the Fermi level at the method's own valence edge, and exchange atoms with fcc Ag. They leave out what the glass itself gained, where undoing the defect shows a gain. If the Ag held all the change, its formal valence would be the charge. An atom's spin or share is that in its Voronoi cell.", "charges_tried": ["+3", "+2", "+1", "0", "−1"], "site": "6 of 6", "place_angstrom": [10.07, 0.33, 0.7], "the_host_cells_atoms_by_number_of_bonds_in_r2scan": {"O": {"1": 6, "2": 59, "3": 3}, "Te": {"3": 7, "4": 23, "5": 4}}, "structure_before_relaxing_made_from_the_r2scan_host": {"lattice_angstrom": [[11.893, 0.335, 0.009], [0.335, 11.0, 0.235], [0.012, 0.231, 12.333]], "positions_angstrom": {"O1": [7.55, 8.55, 1.08], "O2": [6.77, 0.76, 7.57], "O3": [0.49, 6.57, 5.17], "O4": [11.77, 10.83, 11.58], "O5": [7.14, 11.31, 1.65], "O6": [11.79, 1.25, 8.59], "O7": [9.92, 4.62, 5.18], "O8": [5.36, 3.52, 10.26], "O9": [9.12, 1.61, 8.93], "O10": [6.45, 7.18, 3.12], "O11": [2.31, 1.28, 10.06], "O12": [8.0, 2.45, 2.32], "O13": [5.99, 5.73, 5.47], "O14": [1.18, 7.8, 7.3], "O15": [2.62, 2.95, 5.1], "O16": [5.87, 5.89, 0.74], "O17": [2.37, 4.57, 7.22], "O18": [4.67, 8.47, 11.64], "O19": [0.33, 5.23, 8.66], "O20": [9.49, 1.94, 4.45], "O21": [5.15, 10.5, 9.87], "O22": [4.75, 3.03, 7.01], "O23": [12.02, 5.08, 3.08], "O24": [9.6, 10.71, 3.03], "O25": [7.17, 8.66, 9.95], "O26": [8.67, 8.79, 7.75], "O27": [10.53, 3.58, 7.85], "O28": [7.69, 4.19, 4.2], "O29": [2.49, 6.7, 11.8], "O30": [4.27, 6.38, 3.49], "O31": [3.87, 4.59, 1.78], "O32": [3.88, 9.08, 4.12], "O33": [2.95, 2.08, 1.41], "O34": [7.34, 9.42, 3.81], "O35": [8.97, 10.5, 5.77], "O36": [11.97, 7.04, 1.03], "O37": [1.68, 7.37, 3.15], "O38": [3.4, 7.02, 5.8], "O39": [10.39, 8.61, 10.47], "O40": [5.71, 2.93, 1.18], "O41": [11.02, 10.19, 7.47], "O42": [11.5, 9.58, 4.54], "O43": [5.98, 11.1, 5.32], "O44": [7.02, 6.63, 7.92], "O45": [2.05, 9.34, 12.25], "O46": [8.48, 6.97, 4.86], "O47": [4.93, 9.66, 1.68], "O48": [6.75, 1.27, 10.22], "O49": [10.68, 5.1, 12.23], "O50": [0.17, 1.71, 5.9], "O51": [1.97, 10.31, 7.0], "O52": [6.76, 5.85, 10.38], "O53": [2.38, 4.11, 10.01], "O54": [2.14, 0.41, 4.41], "O55": [8.4, 6.03, 1.86], "O56": [5.5, 9.28, 7.5], "O57": [9.94, 6.26, 7.27], "O58": [1.45, 4.14, 0.64], "O59": [4.45, 5.66, 8.64], "O60": [4.56, 1.49, 11.74], "O61": [11.83, 10.4, 1.81], "O62": [11.96, 3.03, 10.88], "O63": [12.06, 2.37, 2.12], "O64": [8.02, 4.12, -0.04], "O65": [9.77, 2.14, 0.13], "O66": [2.4, 10.34, 2.27], "O67": [8.94, 10.88, 11.44], "O68": [3.01, 8.86, 9.11], "Te69": [5.48, 11.16, 7.09], "Te70": [7.69, 6.2, 12.4], "Te71": [3.32, 7.79, 0.53], "Te72": [5.19, 7.44, 4.88], "Te73": [11.39, 11.17, 3.56], "Te74": [8.03, 11.14, 4.19], "Te75": [7.47, 2.13, 0.58], "Te76": [11.85, 6.94, 3.16], "Te77": [4.01, 3.16, 0.29], "Te78": [0.59, 5.75, 12.0], "Te79": [1.16, 2.48, 9.3], "Te80": [8.04, 5.36, 5.77], "Te81": [1.28, 10.76, 0.58], "Te82": [9.39, 3.54, 3.5], "Te83": [11.35, 5.13, 6.92], "Te84": [6.1, 4.81, 8.95], "Te85": [4.83, 1.62, 9.88], "Te86": [1.46, 3.27, 2.43], "Te87": [3.81, 4.18, 5.95], "Te88": [10.31, 9.65, 11.97], "Te89": [1.27, 9.33, 8.45], "Te90": [10.04, 9.01, 6.4], "Te91": [10.11, 3.62, 11.16], "Te92": [8.23, 7.83, 2.92], "Te93": [1.81, 8.01, 5.26], "Te94": [4.98, 8.68, 9.41], "Te95": [2.32, 5.6, 8.85], "Te96": [10.45, 1.68, 7.33], "Te97": [3.95, 10.72, 3.24], "Te98": [8.3, 7.42, 9.07], "Te99": [8.28, 11.15, 9.47], "Te100": [6.38, 9.96, 0.51], "Te101": [1.98, 1.24, 6.09], "Te102": [5.51, 5.2, 2.56], "Ag103": [10.07, 0.33, 0.7]}}, "gap_in_hse06_ev": 3.91, "gap_in_r2scan_ev": 3.09, "levels": [{"charges": "+3/+2", "above_valence_edge_in_hse06_ev": 2.43, "below_conduction_edge_in_hse06_ev": 1.48, "above_valence_edge_in_r2scan_ev": 1.66, "notes_on_hse06": ["Here a carrier lies mainly on the film's atoms beyond the defect's first neighbours at charge +3, in a trap that the film has anyway or that the defect made."]}, {"charges": "+2/+1", "above_valence_edge_in_hse06_ev": 0.41, "below_conduction_edge_in_hse06_ev": 3.5, "above_valence_edge_in_r2scan_ev": 0.18}, {"charges": "+1/0", "above_valence_edge_in_hse06_ev": 2.54, "below_conduction_edge_in_hse06_ev": 1.37, "above_valence_edge_in_r2scan_ev": 1.91}, {"charges": "0/−1", "above_valence_edge_in_hse06_ev": 1.36, "below_conduction_edge_in_hse06_ev": 2.55, "above_valence_edge_in_r2scan_ev": 1.04}, {"charges": "+3/+1", "above_valence_edge_in_hse06_ev": 1.42, "below_conduction_edge_in_hse06_ev": 2.49, "above_valence_edge_in_r2scan_ev": 0.92, "notes_on_hse06": ["Here a carrier lies mainly on the film's atoms beyond the defect's first neighbours at charge +3, in a trap that the film has anyway or that the defect made."]}, {"charges": "+1/−1", "above_valence_edge_in_hse06_ev": 1.95, "below_conduction_edge_in_hse06_ev": 1.96, "above_valence_edge_in_r2scan_ev": 1.48}], "vertical_levels": [{"from_charge": "+2", "to_charge": "+1", "above_valence_edge_in_hse06_ev": 1.43, "below_conduction_edge_in_hse06_ev": 2.48}, {"from_charge": "0", "to_charge": "+1", "above_valence_edge_in_hse06_ev": 0.19, "below_conduction_edge_in_hse06_ev": 3.72}, {"from_charge": "0", "to_charge": "−1", "above_valence_edge_in_hse06_ev": 2.27, "below_conduction_edge_in_hse06_ev": 1.64}, {"from_charge": "−1", "to_charge": "0", "above_valence_edge_in_hse06_ev": 0.58, "below_conduction_edge_in_hse06_ev": 3.33}], "u_by_charge_in_hse06_ev": {"+1": 2.13, "0": -1.17}, "states_in_hse06": [{"charge": "+3", "unpaired_electrons": 0, "carriers": "some trapped elsewhere in the film", "lowest_of_the_charges_tried_at_fermi_levels": "below 1.42 eV", "formation_energy_in_r2scan_ev": -2.73, "correction_included_in_hse06_ev": 0.79, "bonds_of_the_added_Ag": "O at 2.29, O at 2.33, O at 2.36, O at 2.50, Te at 2.75 Å", "trapped_pairs": [{"what": "two holes, on a Te that five or six short bonds show to be hexavalent", "mainly_on": [{"atom": "Te73", "from_the_added_atom_angstrom": 3.9, "bonds": "O at 1.81, O at 1.81, O at 1.86, O at 1.95, O at 2.03 Å"}]}], "other_minima": [{"uncorrected_energy_over_this_in_hse06_ev": 0.91, "unpaired_electrons": 0, "carriers": "on or beside the defect"}], "unpaired_electrons_tried_in_either_method": [0, 2], "starts": {"HSE06": 2, "r²SCAN": 26}, "largest_force_ev_per_angstrom": 0.028, "relaxed_positions_of_atoms_that_moved_over_0.15_angstrom": {"O1": [7.17, 8.34, 1.2], "O2": [6.9, 1.12, 7.35], "O3": [1.11, 6.93, 5.58], "O4": [11.68, 10.45, 11.81], "O5": [6.91, 11.1, 2.11], "O7": [10.35, 4.34, 5.29], "O8": [4.77, 3.59, 9.89], "O10": [6.54, 6.93, 3.44], "O11": [2.06, 1.24, 10.19], "O12": [8.05, 2.66, 2.07], "O13": [5.76, 5.01, 5.12], "O14": [1.59, 8.18, 7.89], "O15": [2.43, 3.16, 4.99], "O16": [5.28, 5.89, 0.93], "O17": [2.62, 4.49, 7.83], "O18": [5.44, 8.22, 11.52], "O19": [0.26, 5.51, 8.69], "O20": [9.67, 1.72, 4.01], "O21": [5.93, 10.43, 9.84], "O22": [4.84, 2.99, 6.82], "O23": [12.89, 5.25, 3.83], "O24": [9.35, 10.43, 2.94], "O25": [7.64, 8.27, 10.12], "O26": [8.74, 8.6, 7.63], "O27": [10.77, 3.65, 7.92], "O28": [8.12, 4.06, 4.18], "O29": [2.52, 5.94, 13.34], "O30": [4.08, 6.13, 3.33], "O31": [3.41, 3.64, 2.55], "O32": [4.25, 9.2, 4.3], "O33": [2.94, 1.39, 1.42], "O34": [6.97, 9.4, 4.18], "O35": [8.77, 10.55, 5.72], "O36": [11.65, 6.62, 1.74], "O37": [1.95, 7.49, 3.14], "O38": [3.82, 7.67, 6.35], "O39": [10.3, 8.89, 10.04], "O40": [5.6, 2.87, 1.34], "O41": [10.77, 10.53, 7.59], "O42": [11.53, 10.41, 4.88], "O43": [5.94, 11.92, 5.05], "O44": [7.63, 6.13, 8.46], "O45": [1.81, 8.44, 12.87], "O46": [9.0, 6.7, 4.57], "O47": [4.65, 9.72, 1.56], "O48": [6.73, 1.71, 9.97], "O49": [10.64, 5.31, 11.91], "O51": [2.61, 10.56, 7.57], "O52": [5.65, 5.97, 10.38], "O53": [1.82, 4.13, 10.48], "O54": [2.38, 0.47, 4.6], "O55": [8.31, 5.82, 1.8], "O56": [5.73, 9.77, 6.79], "O57": [10.16, 6.18, 6.97], "O58": [0.83, 3.77, 1.18], "O59": [5.16, 5.53, 7.79], "O61": [11.74, 9.83, 2.17], "O62": [11.54, 2.93, 10.69], "O63": [11.4, 1.53, 2.12], "O64": [7.3, 4.16, -0.52], "O65": [9.38, 2.57, -0.17], "O66": [2.33, 10.07, 2.68], "O67": [8.88, 11.03, 11.29], "O68": [3.51, 9.08, 9.83], "Te69": [5.56, 11.8, 6.85], "Te70": [6.59, 6.56, 12.03], "Te71": [3.33, 7.18, 1.78], "Te72": [5.58, 8.48, 5.42], "Te73": [10.99, 11.2, 3.34], "Te74": [7.7, 11.14, 4.02], "Te75": [7.36, 2.47, 0.3], "Te76": [12.25, 7.01, 3.63], "Te77": [3.85, 2.86, 0.66], "Te78": [0.63, 5.64, 12.63], "Te79": [1.0, 2.43, 9.3], "Te80": [8.73, 5.24, 5.72], "Te81": [1.26, 9.93, 0.91], "Te82": [9.49, 3.39, 3.07], "Te83": [11.63, 5.01, 6.9], "Te84": [6.33, 4.76, 9.07], "Te86": [1.68, 3.24, 3.16], "Te87": [4.21, 4.66, 6.34], "Te88": [10.02, 9.59, 11.73], "Te89": [1.92, 9.72, 9.06], "Te90": [10.04, 9.36, 6.33], "Te91": [9.93, 3.98, 10.84], "Te92": [8.28, 7.38, 2.74], "Te93": [2.15, 8.46, 6.04], "Te94": [5.49, 8.64, 9.65], "Te95": [2.07, 5.53, 9.26], "Te97": [3.94, 10.85, 3.14], "Te98": [8.98, 7.42, 9.11], "Te99": [8.14, 11.37, 9.34], "Te100": [6.3, 9.96, 0.72], "Te101": [2.09, 1.56, 6.07], "Te102": [5.72, 5.2, 3.2], "Ag103": [12.66, 1.97, 0.21]}}, {"charge": "+2", "unpaired_electrons": 1, "carriers": "on or beside the defect", "formation_energy_in_r2scan_ev": -1.08, "correction_included_in_hse06_ev": 0.51, "bonds_of_the_added_Ag": "O at 2.08, O at 2.22, O at 2.37, O at 2.44, O at 2.53, Te at 2.66 Å", "atoms_with_most_spin": [{"atom": "Ag103", "spin": 0.37}, {"atom": "O63", "spin": 0.15, "from_the_added_atom_angstrom": 2.1, "bonds": "Te at 1.88, Ag at 2.08 Å"}, {"atom": "Te81", "spin": 0.11, "from_the_added_atom_angstrom": 2.7, "bonds": "O at 1.82, O at 1.87, O at 2.04, O at 2.09, Ag at 2.66 Å"}], "other_minima": [{"uncorrected_energy_over_this_in_hse06_ev": -0.47, "unpaired_electrons": 1, "carriers": "some trapped elsewhere in the film"}, {"uncorrected_energy_over_this_in_hse06_ev": -0.15, "unpaired_electrons": 1, "carriers": "some trapped elsewhere in the film"}], "unpaired_electrons_tried_in_either_method": [1], "starts": {"HSE06": 3, "r²SCAN": 35}, "largest_force_ev_per_angstrom": 0.032, "relaxed_positions_of_atoms_that_moved_over_0.15_angstrom": {"O1": [7.08, 8.26, 1.07], "O2": [7.0, 1.04, 7.27], "O3": [1.4, 6.63, 5.53], "O4": [11.72, 10.37, 11.76], "O5": [7.02, 11.0, 2.1], "O7": [10.35, 4.36, 5.36], "O8": [4.63, 3.43, 9.93], "O10": [6.67, 6.83, 3.42], "O11": [1.85, 1.51, 10.63], "O12": [7.84, 2.85, 1.95], "O13": [5.78, 4.91, 5.08], "O14": [1.58, 8.07, 7.78], "O15": [2.39, 3.0, 4.93], "O16": [5.23, 5.88, 0.86], "O17": [2.66, 4.63, 7.88], "O18": [5.16, 8.16, 11.41], "O19": [0.22, 5.59, 8.66], "O20": [9.65, 1.96, 3.74], "O21": [5.6, 10.43, 9.87], "O22": [4.84, 2.95, 6.88], "O23": [12.86, 5.12, 3.74], "O24": [9.49, 10.55, 2.89], "O25": [7.06, 8.3, 9.63], "O26": [7.56, 7.49, 6.89], "O27": [10.85, 3.68, 7.97], "O28": [8.16, 4.23, 4.04], "O29": [2.5, 5.89, 13.32], "O30": [4.14, 6.09, 3.3], "O31": [3.36, 3.61, 2.49], "O32": [4.39, 9.21, 4.28], "O33": [2.81, 1.38, 1.41], "O34": [7.27, 9.38, 4.33], "O35": [9.25, 10.8, 5.54], "O36": [11.65, 6.56, 1.77], "O37": [1.97, 7.42, 3.1], "O38": [3.92, 7.59, 6.37], "O39": [10.09, 8.66, 10.26], "O40": [5.49, 2.79, 1.25], "O41": [11.03, 10.57, 7.54], "O42": [11.56, 9.21, 5.12], "O43": [5.91, 11.94, 5.04], "O44": [7.9, 5.74, 9.11], "O45": [1.84, 8.38, 12.79], "O46": [9.23, 6.71, 4.36], "O47": [4.67, 9.71, 1.59], "O48": [6.55, 1.6, 9.89], "O49": [10.54, 5.42, 11.95], "O50": [0.21, 1.56, 5.98], "O51": [2.38, 10.56, 7.55], "O52": [5.39, 5.87, 10.31], "O53": [1.74, 4.3, 10.48], "O54": [2.31, 0.3, 4.63], "O55": [8.38, 5.76, 1.66], "O56": [5.75, 9.76, 6.8], "O57": [10.15, 6.26, 6.92], "O58": [0.81, 3.68, 1.05], "O59": [5.33, 5.42, 7.77], "O61": [11.75, 9.78, 2.12], "O62": [11.45, 3.12, 10.72], "O63": [11.15, 1.53, 1.7], "O64": [7.05, 4.08, -0.73], "O65": [9.24, 2.71, -0.21], "O66": [2.33, 10.02, 2.64], "O67": [8.8, 10.98, 11.29], "O68": [3.07, 9.3, 9.94], "Te69": [5.61, 11.82, 6.82], "Te70": [6.38, 6.62, 11.84], "Te71": [3.37, 7.1, 1.76], "Te72": [5.76, 8.46, 5.45], "Te73": [11.19, 11.33, 3.35], "Te74": [7.94, 11.13, 3.97], "Te75": [7.23, 2.45, 0.19], "Te76": [12.28, 6.92, 3.67], "Te77": [3.73, 2.81, 0.61], "Te78": [0.59, 5.61, 12.62], "Te79": [0.96, 2.6, 9.43], "Te80": [8.74, 5.37, 5.61], "Te81": [1.22, 9.82, 0.88], "Te82": [9.4, 3.55, 2.77], "Te83": [11.6, 5.04, 6.86], "Te84": [6.19, 4.49, 9.25], "Te85": [4.56, 1.51, 9.88], "Te86": [1.66, 3.12, 3.12], "Te87": [4.27, 4.65, 6.38], "Te88": [9.98, 9.56, 11.82], "Te89": [1.53, 9.66, 8.92], "Te90": [10.2, 9.37, 6.31], "Te91": [9.82, 4.15, 10.82], "Te92": [8.35, 7.31, 2.6], "Te93": [2.24, 8.28, 5.94], "Te94": [5.05, 8.68, 9.55], "Te95": [2.01, 5.7, 9.24], "Te98": [8.39, 7.46, 8.54], "Te99": [8.11, 11.33, 9.35], "Te100": [6.3, 9.95, 0.71], "Te101": [2.07, 1.42, 6.09], "Te102": [5.77, 5.13, 3.18], "Ag103": [12.52, 1.75, 0.15]}}, {"charge": "+1", "unpaired_electrons": 0, "carriers": "on or beside the defect", "lowest_of_the_charges_tried_at_fermi_levels": "above 1.42 eV and below 1.95 eV", "formation_energy_in_r2scan_ev": -0.9, "correction_included_in_hse06_ev": 0.21, "bonds_of_the_added_Ag": "O at 2.25, O at 2.30, O at 2.37, O at 2.52, Te at 2.75 Å", "other_minima": [{"uncorrected_energy_over_this_in_hse06_ev": 0.07, "unpaired_electrons": 0}, {"uncorrected_energy_over_this_in_hse06_ev": 0.55, "unpaired_electrons": 0}, {"uncorrected_energy_over_this_in_hse06_ev": 1.06, "unpaired_electrons": 0}], "unpaired_electrons_tried_in_either_method": [0, 2], "starts": {"HSE06": 5, "r²SCAN": 25}, "largest_force_ev_per_angstrom": 0.025, "relaxed_positions_of_atoms_that_moved_over_0.15_angstrom": {"O1": [7.05, 8.27, 1.04], "O2": [6.92, 1.12, 7.32], "O3": [1.32, 6.69, 5.62], "O4": [11.78, 10.39, 11.67], "O5": [7.12, 10.96, 2.09], "O6": [11.82, 1.4, 8.6], "O7": [10.38, 4.37, 5.31], "O8": [4.59, 3.47, 9.93], "O10": [6.67, 6.83, 3.43], "O11": [2.11, 1.49, 10.24], "O12": [7.94, 2.75, 1.94], "O13": [5.76, 4.9, 5.07], "O14": [1.52, 8.11, 7.84], "O15": [2.43, 3.04, 4.96], "O16": [5.23, 5.92, 0.9], "O17": [2.66, 4.76, 7.93], "O18": [5.17, 8.18, 11.43], "O19": [0.15, 5.55, 8.72], "O20": [9.55, 1.88, 4.0], "O21": [5.59, 10.42, 9.87], "O23": [12.94, 5.18, 3.8], "O24": [9.53, 10.44, 3.07], "O25": [7.09, 8.3, 9.64], "O26": [7.54, 7.54, 6.89], "O27": [10.72, 3.69, 7.93], "O28": [8.17, 4.2, 3.99], "O29": [2.5, 5.96, 13.42], "O30": [4.12, 6.15, 3.35], "O31": [3.42, 3.63, 2.52], "O32": [4.4, 9.25, 4.3], "O33": [2.77, 1.44, 1.39], "O34": [7.23, 9.35, 4.34], "O35": [9.09, 10.73, 5.7], "O36": [11.63, 6.63, 1.83], "O37": [1.93, 7.49, 3.21], "O38": [3.88, 7.62, 6.44], "O39": [10.14, 8.61, 10.29], "O40": [5.52, 2.72, 1.26], "O41": [11.06, 10.58, 7.53], "O42": [11.48, 9.27, 5.06], "O43": [5.93, 11.96, 5.05], "O44": [7.91, 5.72, 9.09], "O45": [1.8, 8.4, 12.89], "O46": [9.23, 6.69, 4.3], "O47": [4.69, 9.78, 1.59], "O48": [6.57, 1.61, 9.95], "O49": [10.62, 5.35, 12.01], "O51": [2.42, 10.55, 7.54], "O52": [5.41, 5.88, 10.35], "O53": [1.75, 4.29, 10.5], "O54": [2.34, 0.34, 4.66], "O55": [8.32, 5.82, 1.56], "O56": [5.78, 9.78, 6.8], "O57": [10.14, 6.27, 6.89], "O58": [0.84, 3.8, 1.17], "O59": [5.38, 5.42, 7.78], "O61": [11.76, 10.0, 2.0], "O62": [11.53, 3.05, 10.69], "O63": [10.78, 1.68, 1.83], "O64": [7.04, 4.07, -0.69], "O65": [9.27, 2.68, -0.33], "O66": [2.35, 10.05, 2.66], "O67": [8.85, 10.97, 11.26], "O68": [3.07, 9.27, 9.96], "Te69": [5.57, 11.83, 6.82], "Te70": [6.4, 6.64, 11.89], "Te71": [3.3, 7.22, 1.84], "Te72": [5.78, 8.47, 5.46], "Te73": [11.19, 11.34, 3.38], "Te74": [7.95, 11.1, 4.04], "Te75": [7.28, 2.43, 0.18], "Te76": [12.26, 6.95, 3.76], "Te77": [3.77, 2.82, 0.61], "Te78": [0.61, 5.7, 12.7], "Te79": [1.01, 2.65, 9.33], "Te80": [8.73, 5.33, 5.51], "Te81": [1.31, 9.93, 0.79], "Te82": [9.5, 3.35, 2.84], "Te83": [11.56, 5.04, 6.88], "Te84": [6.2, 4.5, 9.29], "Te85": [4.51, 1.56, 9.85], "Te86": [1.7, 3.19, 3.13], "Te87": [4.27, 4.69, 6.39], "Te88": [10.06, 9.58, 11.8], "Te89": [1.56, 9.73, 8.96], "Te90": [10.2, 9.35, 6.35], "Te91": [9.93, 4.15, 10.79], "Te92": [8.33, 7.32, 2.57], "Te93": [2.21, 8.32, 6.01], "Te94": [5.07, 8.67, 9.57], "Te95": [1.94, 5.75, 9.3], "Te98": [8.38, 7.46, 8.54], "Te99": [8.08, 11.36, 9.36], "Te100": [6.32, 9.99, 0.71], "Te101": [2.05, 1.48, 6.09], "Te102": [5.72, 5.16, 3.17], "Ag103": [12.41, 1.96, 0.3]}}, {"charge": "0", "unpaired_electrons": 1, "carriers": "on or beside the defect", "formation_energy_in_r2scan_ev": 1.02, "bonds_of_the_added_Ag": "O at 2.25, O at 2.30, O at 2.46, O at 2.52, Te at 2.69 Å", "atoms_with_most_spin": [{"atom": "Te81", "spin": 0.41, "from_the_added_atom_angstrom": 2.7, "bonds": "O at 1.94, O at 1.99, O at 2.25, Ag at 2.69 Å"}, {"atom": "Ag103", "spin": 0.23}], "other_minima": [{"uncorrected_energy_over_this_in_hse06_ev": 0.3, "unpaired_electrons": 1}, {"uncorrected_energy_over_this_in_hse06_ev": 0.36, "unpaired_electrons": 1}, {"uncorrected_energy_over_this_in_hse06_ev": 0.53, "unpaired_electrons": 1, "carriers": "some trapped elsewhere in the film"}], "unpaired_electrons_tried_in_either_method": [1], "starts": {"HSE06": 4, "r²SCAN": 32}, "largest_force_ev_per_angstrom": 0.027, "relaxed_positions_of_atoms_that_moved_over_0.15_angstrom": {"O1": [7.64, 8.38, 1.24], "O2": [6.79, 1.62, 7.42], "O3": [1.13, 6.69, 4.67], "O4": [11.83, 10.79, 11.04], "O5": [7.3, 11.13, 1.66], "O6": [11.98, 1.09, 8.56], "O7": [9.75, 4.18, 5.51], "O8": [5.15, 3.69, 10.1], "O9": [9.3, 1.66, 8.95], "O10": [6.5, 6.98, 3.16], "O11": [2.53, 1.99, 10.57], "O12": [8.23, 2.39, 2.14], "O13": [5.83, 5.5, 5.41], "O14": [1.18, 7.44, 7.23], "O15": [2.48, 2.79, 5.25], "O16": [5.82, 5.76, 0.8], "O17": [2.02, 4.78, 7.25], "O18": [4.36, 8.34, 11.46], "O19": [0.03, 5.43, 8.66], "O20": [9.56, 1.68, 4.37], "O21": [5.16, 10.7, 10.39], "O22": [4.33, 3.39, 7.19], "O23": [11.83, 5.16, 3.12], "O24": [9.96, 10.12, 3.22], "O25": [6.51, 8.7, 9.72], "O26": [8.41, 8.87, 7.82], "O27": [11.12, 3.42, 7.76], "O28": [7.63, 3.83, 4.32], "O29": [1.91, 6.93, 11.7], "O31": [3.84, 4.43, 1.88], "O32": [3.94, 8.92, 4.11], "O33": [2.95, 1.98, 1.17], "O34": [7.58, 9.1, 3.96], "O36": [11.28, 7.07, 0.92], "O37": [1.77, 6.68, 2.1], "O38": [3.57, 7.08, 6.01], "O39": [10.73, 8.22, 10.71], "O40": [5.73, 2.83, 1.32], "O41": [10.68, 10.32, 7.89], "O42": [11.64, 9.66, 5.38], "O43": [6.55, 11.06, 5.27], "O44": [6.74, 6.76, 7.63], "O45": [2.07, 9.32, 12.88], "O46": [8.48, 6.54, 4.9], "O48": [6.84, 1.49, 10.09], "O49": [10.14, 5.19, 11.83], "O50": [0.24, 1.13, 5.9], "O51": [2.07, 10.12, 7.44], "O52": [6.57, 5.96, 10.1], "O53": [2.1, 4.55, 10.0], "O54": [2.37, 0.13, 4.76], "O55": [8.33, 5.68, 1.84], "O56": [4.59, 11.51, 6.97], "O57": [9.47, 5.81, 7.52], "O58": [0.94, 4.32, 0.52], "O59": [4.09, 6.0, 8.72], "O60": [4.88, 1.7, 11.71], "O61": [12.49, 9.24, 2.87], "O62": [11.79, 3.26, 10.67], "O63": [11.73, 2.56, 2.06], "O64": [7.69, 3.95, -0.3], "O65": [9.66, 2.12, -0.35], "O66": [2.59, 10.78, 2.49], "O67": [8.94, 10.47, 10.9], "O68": [2.57, 10.17, 10.08], "Te69": [5.94, 12.58, 6.25], "Te70": [7.64, 6.02, 12.44], "Te71": [2.97, 7.46, 0.69], "Te72": [5.24, 7.28, 4.95], "Te73": [11.69, 10.66, 3.78], "Te74": [8.26, 10.88, 4.13], "Te76": [12.01, 7.2, 2.96], "Te78": [0.06, 5.97, 11.82], "Te79": [1.39, 2.88, 9.44], "Te80": [7.91, 5.04, 5.89], "Te81": [2.69, 10.98, 0.56], "Te82": [9.36, 3.33, 3.6], "Te83": [11.11, 5.18, 6.94], "Te84": [5.66, 4.97, 8.74], "Te86": [1.08, 3.56, 2.28], "Te87": [3.34, 4.29, 5.92], "Te88": [10.48, 9.7, 11.75], "Te89": [1.0, 9.9, 9.12], "Te90": [9.97, 9.06, 6.71], "Te91": [9.86, 3.67, 10.72], "Te92": [8.3, 7.52, 3.02], "Te93": [1.94, 8.1, 5.66], "Te94": [4.52, 9.07, 9.77], "Te95": [1.92, 6.05, 8.72], "Te96": [10.66, 1.56, 7.15], "Te97": [4.1, 10.67, 3.62], "Te98": [7.75, 7.44, 9.03], "Te99": [8.28, 11.4, 9.22], "Te100": [6.47, 9.77, 0.66], "Te101": [2.16, 0.94, 6.46], "Ag103": [11.75, 1.31, 0.19]}}, {"charge": "−1", "unpaired_electrons": 0, "carriers": "on or beside the defect", "lowest_of_the_charges_tried_at_fermi_levels": "above 1.95 eV", "formation_energy_in_r2scan_ev": 2.05, "correction_included_in_hse06_ev": -0.22, "bonds_of_the_added_Ag": "O at 2.28, O at 2.37, Te at 2.64 Å", "other_minima": [{"uncorrected_energy_over_this_in_hse06_ev": 0.38, "unpaired_electrons": 0}], "unpaired_electrons_tried_in_either_method": [0], "starts": {"HSE06": 3, "r²SCAN": 31}, "largest_force_ev_per_angstrom": 0.036, "relaxed_positions_of_atoms_that_moved_over_0.15_angstrom": {"O1": [7.75, 8.41, 1.21], "O2": [6.83, 1.68, 7.36], "O3": [1.21, 6.73, 4.71], "O4": [11.81, 10.67, 10.75], "O5": [7.26, 11.14, 1.63], "O6": [12.03, 1.08, 8.47], "O7": [9.76, 4.16, 5.51], "O8": [5.12, 3.73, 10.09], "O9": [9.32, 1.68, 8.93], "O10": [6.55, 7.03, 3.13], "O11": [2.58, 1.99, 10.56], "O12": [8.25, 2.38, 2.12], "O13": [5.88, 5.52, 5.36], "O14": [1.3, 7.49, 7.25], "O15": [2.44, 2.94, 5.17], "O17": [2.02, 4.81, 7.26], "O18": [4.31, 8.36, 11.43], "O19": [0.01, 5.48, 8.63], "O20": [9.55, 1.68, 4.35], "O21": [5.16, 10.72, 10.36], "O22": [4.33, 3.4, 7.14], "O23": [11.88, 5.23, 3.26], "O24": [10.07, 10.14, 3.21], "O25": [6.49, 8.72, 9.68], "O26": [8.39, 8.89, 7.75], "O27": [11.17, 3.43, 7.72], "O28": [7.62, 3.81, 4.31], "O29": [1.94, 6.79, 11.75], "O31": [3.85, 4.48, 1.89], "O32": [4.05, 9.0, 4.22], "O33": [2.94, 1.98, 1.23], "O34": [7.7, 9.1, 3.98], "O36": [11.27, 7.04, 0.97], "O37": [1.78, 6.66, 2.12], "O38": [3.66, 7.15, 6.01], "O39": [10.61, 8.13, 10.73], "O40": [5.73, 2.83, 1.35], "O41": [10.66, 10.31, 7.89], "O42": [11.68, 9.7, 5.4], "O43": [6.63, 11.14, 5.2], "O44": [6.73, 6.77, 7.59], "O45": [1.9, 9.24, 12.79], "O46": [8.52, 6.51, 4.87], "O47": [5.08, 9.55, 1.86], "O48": [6.85, 1.52, 10.05], "O49": [10.12, 5.14, 11.84], "O50": [0.26, 1.14, 5.83], "O51": [2.18, 10.17, 7.35], "O52": [6.58, 5.98, 10.07], "O53": [2.08, 4.54, 9.99], "O54": [2.43, 0.24, 4.66], "O55": [8.36, 5.67, 1.82], "O56": [4.64, 11.54, 6.91], "O57": [9.47, 5.81, 7.51], "O58": [0.84, 4.24, 0.62], "O59": [4.08, 6.02, 8.71], "O60": [4.93, 1.73, 11.71], "O61": [12.61, 9.24, 2.95], "O62": [11.81, 3.25, 10.66], "O63": [11.68, 2.65, 2.42], "O64": [7.66, 3.94, -0.31], "O65": [9.69, 2.09, -0.36], "O66": [2.63, 10.64, 2.45], "O67": [8.93, 10.47, 10.85], "O68": [2.54, 10.17, 10.04], "Te69": [5.98, 12.63, 6.19], "Te70": [7.67, 6.01, 12.42], "Te71": [2.94, 7.48, 0.68], "Te72": [5.31, 7.35, 4.93], "Te73": [11.78, 10.68, 3.8], "Te74": [8.34, 10.91, 4.08], "Te76": [12.05, 7.24, 3.02], "Te78": [0.05, 5.9, 11.89], "Te79": [1.41, 2.87, 9.43], "Te80": [7.89, 5.04, 5.86], "Te81": [2.54, 10.93, 0.5], "Te82": [9.38, 3.35, 3.58], "Te83": [11.1, 5.2, 6.92], "Te84": [5.65, 4.99, 8.73], "Te86": [1.09, 3.59, 2.43], "Te87": [3.34, 4.37, 5.91], "Te88": [10.49, 9.7, 11.65], "Te89": [0.99, 9.87, 9.05], "Te90": [9.96, 9.08, 6.67], "Te91": [9.89, 3.62, 10.7], "Te92": [8.36, 7.52, 3.0], "Te93": [2.03, 8.16, 5.66], "Te94": [4.48, 9.11, 9.74], "Te95": [1.91, 6.07, 8.73], "Te96": [10.71, 1.59, 7.09], "Te97": [4.17, 10.69, 3.51], "Te98": [7.73, 7.47, 8.99], "Te99": [8.28, 11.43, 9.18], "Te100": [6.48, 9.73, 0.67], "Te101": [2.21, 0.95, 6.39], "Ag103": [11.71, 1.39, 0.42]}}]}